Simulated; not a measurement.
{"formula": "ZrCuAuAl", "space_group": "P-6m2", "property": "electric field gradients and quadrupole couplings", "method": {"name": "r²SCAN", "program": "dft", "known_error": "These runs use's own PAW data, which differ from the ground state's."}, "notes": ["The gradients are for atoms at rest. Vzz is the tensor's principal value of largest size. A coupling is the size of eQVzz/h, for the isotope's tabulated quadrupole moment Q (Stone, IAEA, INDC(NDS)-0833, 2021). A site's number counts its element's sites in the structure's order.", "Spin–orbit coupling is left out, which can move the gradients at and beside Au. In our tests it moved some heavy elements' by next to nothing, and Bi's in Bi₂Se₃ by over half.", "At Zr1, Zr2, Cu and Al, a coarser mesh of k-points may change the gradient by up to a quarter, or by 0.04 × 10²¹ V/m² where it is small."], "structure": {"cell": {"a": 4.312, "c": 8.406}, "sites": [["Zr", "1a", 0, 0, 0], ["Zr", "1d", "1/3", "2/3", 0.5], ["Cu", "2g", 0, 0, 0.3453], ["Au", "2h", "1/3", "2/3", 0.1681], ["Al", "2i", "2/3", "1/3", 0.277]], "relaxed_in": "r²SCAN", "starting_structure": "a calculated one from the Open Quantum Materials Database"}, "values": {"sites": {"Zr1": {"Vzz_1e21_V_per_m2": -1.68, "asymmetry": 0.0, "isotope": "91Zr", "quadrupole_coupling_size_MHz": 7.16, "highest_NQR_line_MHz": 2.15}, "Zr2": {"Vzz_1e21_V_per_m2": -6.57, "asymmetry": 0.0, "isotope": "91Zr", "quadrupole_coupling_size_MHz": 28.0, "highest_NQR_line_MHz": 8.39}, "Cu": {"Vzz_1e21_V_per_m2": 0.39, "asymmetry": 0.0, "isotope": "63Cu", "quadrupole_coupling_size_MHz": 2.08, "highest_NQR_line_MHz": 1.04}, "Au": {"Vzz_1e21_V_per_m2": 1.57, "asymmetry": 0.0, "Vzz_axis": "along c (along its bonds to Au and Zr)", "isotope": "197Au", "quadrupole_coupling_size_MHz": 20.7, "highest_NQR_line_MHz": 10.4}, "Al": {"Vzz_1e21_V_per_m2": 2.65, "asymmetry": 0.0, "isotope": "27Al", "quadrupole_coupling_size_MHz": 9.4, "highest_NQR_line_MHz": 2.82}}}, "ground_state": {"method": "r²SCAN", "program": "dft", "energy_above_hull_meV_per_atom": 26, "magnetic_order": "none"}, "notes_on_the_results": {"notes": ["By Löwdin's projections in the DFT code, Au's d orbitals hold 9.51 electrons, and dxy + dx²−y² − (dxz + dyz)/2 − dz² is +0.02, with z along the axis of Vzz. These counts move charge from anions to cations, so they compare only between sites with like neighbours, and to about 0.03 electron. A positive imbalance makes Vzz more positive, but uneven p orbitals, which aren't counted, often outweigh it.", "The gradient at Au is less sure than the known error says. Those of linear gold(I) were 11 to 38% too small, and those of square-planar gold(III) up to 1.9 mm/s off, most of all where the measured one is near zero."]}, "run_times": {"this_property": ["r²SCAN single point with electric field gradients (8 atoms, 3,610 k-points): 2.3 min on 4 vCPUs (Intel Xeon).", "r²SCAN single point with electric field gradients on a coarser k-mesh as a check (8 atoms, 1,800 k-points): 2.1 min on 4 vCPUs (Intel Xeon).", "r²SCAN single point (8 atoms, 864 k-points): 23 s on 4 vCPUs (AMD EPYC).", "Together these used 19 vCPU-minutes."]}}